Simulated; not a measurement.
{"formula": "Ag2ZnGaS4", "space_group": "I-4", "property": "electric field gradients and quadrupole couplings", "method": {"name": "r²SCAN", "program": "dft", "known_error": "In our tests on 74 crystals, 83 quadrupole couplings of various elements lay typically 10% from the measured ones, and within 25% four times in five, though small ones can be far off."}, "notes": ["The gradients are for atoms at rest. Vzz is the tensor's principal value of largest size. A coupling is the size of eQVzz/h, for the isotope's tabulated quadrupole moment Q (Stone, IAEA, INDC(NDS)-0833, 2021). A site's number counts its element's sites in the structure's order."], "caution": "Some of these results are doubtful; see the notes after them.", "values": {"sites": {"Ag1": {"Vzz_1e21_V_per_m2": 0.7, "asymmetry": 0.0}, "Ag2": {"Vzz_1e21_V_per_m2": 2.52, "asymmetry": 0.0}, "Zn": {"Vzz_1e21_V_per_m2": -0.31, "asymmetry": 0.0, "isotope": "67Zn", "quadrupole_coupling_size_MHz": 0.91, "highest_NQR_line_MHz": 0.273}, "Ga": {"Vzz_1e21_V_per_m2": 0.17, "asymmetry": 0.0, "Vzz_axis": "along c", "isotope": "69Ga", "quadrupole_coupling_size_MHz": 0.686, "highest_NQR_line_MHz": 0.343}, "S": {"Vzz_1e21_V_per_m2": 5.23, "asymmetry": 0.22, "isotope": "33S", "quadrupole_coupling_size_MHz": 8.77, "highest_NQR_line_MHz": 4.42}}}, "structure": {"cell": {"a": 5.707, "c": 10.451}, "sites": [["Ag", "2a", 0, 0, 0], ["Ag", "2c", 0, 0.5, 0.25], ["Zn", "2b", 0, 0, 0.5], ["Ga", "2d", 0, 0.5, 0.75], ["S", "8g", 0.2189, 0.2541, 0.6263]], "relaxed_in": "r²SCAN", "starting_structure": "a calculated one from the Alexandria database"}, "ground_state": {"method": "r²SCAN", "program": "dft", "energy_above_hull_meV_per_atom": 68, "magnetic_order": "none"}, "notes_on_the_results": {"notes": ["By Löwdin's projections, Ga's p orbital along the axis of Vzz holds 0.57 electrons, and the two across it 0.57 each on average. These counts move charge from anions to cations, so they compare only between sites with like neighbours, and to about 0.03 electron. In our tests an imbalance of under 0.2 electron followed the gradient poorly.", "At Ag1, Ag2, Zn and S, a coarser mesh of k-points may change the gradient by up to a quarter, or by 0.04 × 10²¹ V/m² where it is small."]}, "run_times": {"this_property": ["r²SCAN single point with electric field gradients, 2 runs (8 atoms): 17 s (1,152 k-points) and 34 s (2,304 k-points) on 16 vCPUs.", "r²SCAN single point (8 atoms, 576 k-points): 42 s on 4 vCPUs (AMD EPYC).", "Together these used 16 vCPU-minutes."]}}